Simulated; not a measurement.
{"formula": "Y2MoSiO8", "space_group": "I-4", "property": "Pockels effect", "method": {"name": "r²SCAN perturbation theory for χ⁽²⁾, the Raman tensors, the Born charges and the vibrations at Γ, in a clamped cell at 0 K and at low optical frequency", "program": "The DFT code, with our own scripts for combining those by Veithen, Gonze and Ghosez's formula", "known_error": "In our tests on ten bulk crystals with gaps over 1.5 eV in r²SCAN, a main entry was typically 16% from the measured one and 0.6 to 1.3 times it, but three or four times off against films of AlN and GaN, and other entries were rougher."}, "notes": ["r is in Voigt's notation, with x, y and z along a, b and c. Symmetry gives the entries that aren't listed, and all change sign in the inverted crystal.", "Each largest value is over all polarisations of the light and directions of the field. The field's sense, which isn't given, is the one that makes r positive, and its parts' signs follow that.", "A field E changes the refractive index n by −n³rE/2.", "The remaining notes are on the crystal's structure and ground state.", "The gap in r²SCAN is typically 20 to 30% too narrow, by our tests."], "caution": "The crystal's structure or ground state is in some doubt; see the notes after the results.", "values": {"largest_r_pm_per_V": 3.52, "largest_n3r_pm_per_V": 31.0, "largest_n3r_over_the_permittivity_along_the_field_pm_per_V": 2.0, "of_the_largest_r": {"light_polarised": "at θ = 50° from z and φ = −30° from x", "field": "at θ = 65° from z and φ = −31° from x", "electrons_part_pm_per_V": 1.18, "ions_part_pm_per_V": 2.34, "clamped_permittivity_along_the_field": 16.1, "vibrations_that_give_most": [{"frequency_cm-1": 136, "part_pm_per_V": 1.26, "kinetic_energy": "44% on O, 36% on Y and 17% on Mo"}, {"frequency_cm-1": 778, "part_pm_per_V": 0.48, "kinetic_energy": "78% on O and 19% on Mo"}]}, "of_the_largest_n3r_over_the_permittivity": {"light_polarised": "at θ = 58° from z and φ = −29° from x", "field": "at θ = 45° from z and φ = −31° from x", "refractive_index": 2.076, "r_pm_per_V": 3.33, "electrons_part_pm_per_V": 1.17, "ions_part_pm_per_V": 2.16, "clamped_permittivity_along_the_field": 14.9, "vibrations_that_give_most": [{"frequency_cm-1": 136, "part_pm_per_V": 0.89, "kinetic_energy": "44% on O, 36% on Y and 17% on Mo"}, {"frequency_cm-1": 92, "part_pm_per_V": 0.45, "kinetic_energy": "50% on Mo, 26% on Y and 22% on O"}]}, "r_pm_per_V": {"r41": -2.84, "r63": -2.17, "r51": 1.58, "r13": 1.23}, "electrons_parts_pm_per_V": {"r41": -0.83, "r63": -0.76, "r51": 0.68, "r13": 0.63}, "ions_parts_pm_per_V": {"r41": -2.01, "r63": -1.41, "r51": 0.9, "r13": 0.6}, "refractive_indices_for_light_polarised": {"across c": 2.102, "along c": 2.016}}, "structure": {"cell": {"a": 5.032, "c": 11.001}, "sites": [["Y", "2a", 0, 0, 0], ["Y", "2c", 0, 0.5, 0.25], ["Mo", "2b", 0, 0, 0.5], ["Si", "2d", 0, 0.5, 0.75], ["O", "8g", 0.1493, 0.2674, 0.4195], ["O", "8g", 0.1564, 0.7283, 0.8323]], "relaxed_in": "r²SCAN", "starting_structure": "a guess, made by putting other elements into another crystal's structure, and relaxing or resizing it with learned potentials"}, "ground_state": {"method": "r²SCAN", "program": "dft", "energy_above_hull_meV_per_atom": 0, "magnetic_order": "none"}, "notes_on_the_results": {"notes": ["The electrons' response keeps r²SCAN's own gap, which is about 2.7 eV on its k-mesh, though a mesh can miss the band edges. The cell is clamped, as above its acoustic resonances, so the part that a piezoelectric strain adds is left out.", "The product n³r is largest for about the same light and field as r.", "The remaining notes are on the crystal's structure and ground state.", "In a separate calculation of its elastic constants at 0 K, a strain lowered the structure's energy, so it came out mechanically unstable. These values are for it undistorted."]}, "run_times": {"this_property": ["r²SCAN DFPT Raman tensors and χ⁽²⁾ with their ground state (12 atoms, 5×5×5 k-mesh, further k-points of its own for the field's response): 59 s on 16 vCPUs (Intel Xeon).", "r²SCAN DFPT Γ-point phonons, permittivity and Born charges with their ground state (12 atoms, 128 k-points, further k-points of its own for the field's response): 22 s on 16 vCPUs (AMD EPYC).", "Together these used 22 vCPU-minutes."]}}